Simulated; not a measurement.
{"formula": "SrCd2Sb2", "space_group": "P-3m1", "property": "relaxed structure and ground state", "method": {"name": "r²SCAN", "program": "dft", "spin_orbit_shift_from": {"band gap": "r²SCAN+SOC", "formation energy": "r²SCAN+SOC"}, "in_general": "The crystal is relaxed with density functional theory in a plane-wave PAW code, using r²SCAN, a meta-GGA functional, with spin. DFT starts from a learned potential's guess (PET-MAD or PET-OMat) where that lies near the starting structure, and from the starting structure too where the guess goes far. A few collinear magnetic orders are tried wherever a moment survives, and the relaxation keeps the starting symmetry unless such an order lowers it. All this is at 0 K, for perfectly ordered crystals, without zero-point energy, spin–orbit coupling, a Hubbard U or long-range dispersion forces."}, "structure": {"cell": {"a": 4.75, "c": 7.878}, "sites": [["Sr", "1a", 0, 0, 0], ["Cd", "2d", "1/3", "2/3", 0.3688], ["Sb", "2d", "1/3", "2/3", 0.7483]], "relaxed_in": "r²SCAN", "starting_structure": "a measured one from the Crystallography Open Database", "before_relaxation": {"space_group": "P-3m1", "cell": {"a": 4.709, "c": 7.822}, "sites": [["Sr", "1a", 0, 0, 0], ["Cd", "2d", "1/3", "2/3", 0.3692], ["Sb", "2d", "1/3", "2/3", 0.7492]]}}, "values": {"volume_Å3_per_atom": 30.79, "density_g_per_cm3": 6.0, "formation_energy_eV_per_atom": -0.654, "cohesive_energy_eV_per_atom": 2.46, "band_gap_eV": 0.35, "least_direct_gap_eV": 0.39, "formation_energy_with_spin_orbit_eV_per_atom": -0.653, "band_gap_with_spin_orbit_eV": 0.13, "magnetic_order": "none"}, "measured": ["Measured at an unlisted temperature: a = 4.709 Å and c = 7.822 Å (Zeitschrift für Naturforschung B 33, 382, 1978; COD 7221362). The relaxed volume is 2.5% larger. In the measured cell, the relaxed fractional coordinates put every atom within 0.01 Å of its measured place."], "notes_on_the_results": {"notes": ["Relaxed SrCd₂Sb₂: space group P-3m1, 5 atoms in the primitive cell, 30.79 Å³ per atom, 6.00 g/cm³", "Neighbours: Sr has 6 Sb at 3.38 Å and 6 Cd at 3.99 Å. Cd has 4 Sb (3 at 2.89 and 1 at 2.99 Å), 3 Cd at 3.43 Å and 3 Sr at 3.99 Å. Sb has 4 Cd (3 at 2.89 and 1 at 2.99 Å) and 3 Sr at 3.38 Å.", "Formation energy: −0.654 eV per atom, from fcc Sr (space group Fm-3m, ferromagnetic in r²SCAN, unlike the real metal; the moments lower it by about 8 meV per atom), hcp Cd (space group P6_3/mmc) and rhombohedral Sb (space group R-3m).", "Magnetism: no moments survive from a start with parallel spins.", "Band gap (r²SCAN): 0.35 eV, indirect, from Γ to a point near k = (0, 0, 0.16). At their nearest, the two edges' k-points lie 0.13 Å⁻¹ apart. The least direct gap is 0.39 eV, at a point near k = (0, 0, 0.06). Here k is in the reciprocal axes of the conventional cell.", "Band gap in r²SCAN, with spin–orbit coupling: 0.13 eV, against 0.35 eV without it. With it the least direct gap is 0.20 eV. The gaps alone don't show whether the coupling has inverted the bands.", "In r²SCAN the coupling hardly changes the formation energy, though the value then rounds to −0.653."]}, "run_times": {"this_calculation": ["r²SCAN single point, 5 runs (5 atoms): from 7 s (108 k-points, light settings) to 13 s (288 k-points) on 4 vCPUs (Intel Xeon), summing to 47 s.", "r²SCAN relaxation (5 atoms, 144 k-points, 4 steps): 10 s on 4 vCPUs (Intel Xeon).", "r²SCAN single point with band energies, 3 runs (5 atoms, 196 k-points): from 8 s (bands at 17 k-points) to 21 s (bands at 125 k-points) on 4 vCPUs (Intel Xeon), summing to 39 s.", "r²SCAN+SOC single point with band energies (5 atoms, 108 k-points, bands at 10 k-points): 17 s on 4 vCPUs (Intel Xeon).", "r²SCAN+SOC single point with band energies (5 atoms, 108 k-points, with a search for the band edges over many further k-points): 13 s on 16 vCPUs (AMD EPYC).", "Together these used 11 vCPU-minutes."]}}